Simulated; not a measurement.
{"material": "amorphous SiO₂/largely crystalline HfO₂ with an oxide layer of 50% Nd and 50% U, at 3.6×10¹⁴ cations/cm²", "family": "thinner and thicker dipole layers between amorphous silica and largely crystalline hafnia", "design": {"dopant": "U", "codopant": "Nd", "share": 50, "cations": 4}, "added_cations_1e14_per_cm2": {"Nd": 1.81, "U": 1.81}, "method": "Learned potentials made this structure. NEP89 quenched the two films, and PET-MAD relaxed them, and then, with every mass set to 25 u, melted the middle of the stack at 5000 K, held it at 3200 K for 4.5 ps, cooled it to 1400 K in 9 ps and then to 100 K, and relaxed it. r²SCAN in our DFT code at 500 eV (PAW, Γ point, dipole correction) then relaxed it for up to 12 steps, towards 0.12 eV/Å. Atoms tagged 0 stayed where the potentials put them, and those tagged 2 moved as one body. The undoped stacks' and crystalline oxides' values were calculated beforehand in our DFT code, with the same PAW files. A threshold shift is the vacuum step of a blank, which is the same stack with a layer of HfO₂, less this stack's. The learned potential is poor for open 4f shells, so it melted La in place of Nd, and only the DFT relaxation tells the two apart. There Nd is trivalent, with its 4f electrons held in the core, so their levels are left out of the gap. The blank's layer has as many cations as this one. What HSE06 adds to the blank is taken from a blank with eight. No cell was tested for whether bonds still join the silica to the hafnia.", "check_against_measurements": "At this dose the method failed its check. With La, Al and Y, mean shifts from the blank were 0.165 V off, where predicting no shift gives 0.166, though the three came out in the measured order. From the stack with no layer, which wasn't the check's zero, they were 0.05 V off. The measured values were interpolated or scaled from other doses, and the other elements and quantities are unchecked at this one. No measured shift was compared for Nd. No measured shift was compared for U.", "limits": "There is no silicon channel, gate metal or fixed charge, and the layer was put at the interface by hand. The potentials have no explicit long-range electrostatics. PET-MAD's energies favour large dipoles more than r²SCAN's do, so it probably exaggerates differences between layers. The slab's free faces can set its gap. The melt's height is fixed by an assumed volume for each oxide, which the added thickness mostly repeats.", "note": "This is one small glass. Its step scatters from glass to glass by 0.6 to 1.2 V, depending on the layer, so only the mean of many is a prediction. A state's shares are as our DFT code divides it among the atoms, and another division would give other shares.", "caution": "Some of these results are doubtful; see the notes after them.", "zero_of_the_shifts": "The blank only adds HfO₂ to HfO₂, which should shift nothing, yet its vacuum step lies 0.21 ± 0.05 V from that of the stack with no layer, for an unknown cause. So the zero of these shifts is unsure by about that much, and those from the blank were mostly more negative than the measured ones.", "threshold_shift_of_all_cells_V": {"mean": -0.228, "standard_error": 0.063, "cells": 125, "mean_from_the_stack_with_no_layer": -0.016}, "r2SCAN": {"vacuum_step_hafnia_less_silica_eV": -0.492, "slab_gap_eV": 2.017, "highest_filled_state_shares": {"O": 0.92, "Si": 0.0, "Hf": 0.03, "U": 0.04, "Nd": 0.0}, "lowest_empty_state_shares": {"O": 0.12, "Si": 0.0, "Hf": 0.01, "U": 0.87, "Nd": 0.0}, "threshold_shift_V": -0.905, "largest_force_left_eV_per_angstrom": 0.109, "dopants": {"Nd": {"effective_coordination_number": 6.22, "oxygen_bond_angstrom": 2.403, "share_of_its_oxygens_on_Si": 0.64, "share_of_its_oxygens_on_Hf": 0.36}, "U": {"effective_coordination_number": 3.96, "oxygen_bond_angstrom": 1.973, "share_of_its_oxygens_on_Si": 0.1, "share_of_its_oxygens_on_Hf": 0.7}}, "Si_O_Si_bridges": 44, "oxygens_on_one_Si": 8, "O_O_bonds": 0}, "structure_from_the_learned_potentials": {"cell_angstrom": [10.5, 10.5, 28.0], "elements": "O Si Si Si O O O Si O O O Si Si O Si O Si Si Si O Si O O Si O O O Si Si O O O O O Si O O Si O O Si O O O O Si O O Si O O O O Si O Si O O O Si Si O O Si O O O O O O O O O O O O O O O Hf O O O Hf O O O Hf O O Hf O Hf O O O O Hf O O O Hf O O Hf O O Hf Hf Hf O O O Hf O Hf O O O O O Hf Hf Hf Hf O O O Hf Hf O O Hf O O O Hf Hf Hf O Hf O O O O O O O U Nd O O Nd O U O O", "tags": "0011110000011011100100011010011000111010011111001101010011111000110111101221211111121212122121112112222112212112212122121212211112221222112122211111111111111", "positions_angstrom": [[3.377, 3.662, 5.954], [4.443, 4.417, 6.938], [7.071, 6.493, 9.142], [3.586, 2.402, 11.623], [8.339, 6.529, 13.935], [10.474, 6.464, 12.174], [4.053, 10.207, 8.403], [3.452, 9.07, 7.4], [10.32, 10.194, 5.768], [0.429, 7.787, 7.051], [9.6, 4.135, 7.265], [3.689, 7.554, 11.289], [4.517, 10.439, 9.916], [0.727, 4.237, 5.31], [7.718, 7.542, 15.095], [3.638, 1.034, 10.719], [0.533, 7.7, 11.337], [1.226, 7.245, 8.399], [0.24, 4.218, 8.384], [2.091, 7.301, 14.713], [5.361, 7.169, 6.882], [0.87, 9.965, 8.222], [9.397, 2.346, 5.277], [8.692, 9.069, 10.485], [0.643, 1.206, 10.138], [4.699, 8.564, 6.496], [6.438, 1.389, 12.519], [9.644, 3.925, 5.678], [10.428, 0.563, 8.898], [2.124, 7.916, 11.577], [7.656, 10.003, 11.374], [4.219, 6.012, 6.815], [7.773, 5.666, 7.91], [6.551, 6.678, 5.89], [0.939, 1.789, 11.596], [4.524, 3.607, 11.062], [10.059, 3.815, 9.809], [0.819, 9.331, 6.722], [8.639, 8.849, 15.16], [2.749, 7.837, 8.238], [1.814, 3.294, 6.157], [7.975, 7.626, 9.979], [10.328, 4.724, 14.107], [3.656, 1.864, 13.174], [7.592, 6.846, 16.597], [9.442, 5.607, 13.13], [6.019, 4.172, 6.545], [0.948, 5.666, 8.495], [7.079, 1.07, 11.084], [5.99, 0.641, 9.93], [9.992, 1.498, 7.644], [9.118, 10.147, 9.339], [1.41, 1.772, 5.746], [4.64, 4.787, 9.918], [2.364, 9.515, 6.272], [7.235, 5.285, 6.4], [4.46, 7.416, 12.684], [2.06, 2.943, 11.445], [0.452, 7.7, 9.72], [9.14, 3.397, 11.097], [2.651, 0.644, 13.791], [4.112, 3.984, 8.463], [5.928, 7.349, 8.41], [10.37, 1.303, 6.063], [6.214, 5.318, 9.931], [10.073, 2.493, 12.129], [1.483, 3.366, 7.755], [9.902, 8.864, 11.559], [4.434, 8.972, 10.691], [8.03, 2.294, 10.584], [3.808, 6.163, 10.369], [8.346, 4.826, 5.284], [8.761, 3.897, 18.914], [3.465, 5.221, 20.906], [10.464, 10.47, 20.903], [8.684, 1.398, 19.086], [6.964, 7.748, 20.715], [5.082, 3.77, 18.703], [1.858, 0.94, 15.162], [5.283, 0.078, 17.397], [5.368, 6.561, 18.7], [1.606, 3.826, 18.955], [1.775, 6.589, 19.09], [10.465, 3.747, 22.291], [1.61, 1.289, 18.968], [8.713, 2.453, 22.663], [0.011, 6.524, 17.199], [1.715, 1.084, 21.185], [8.496, 1.014, 15.027], [5.214, 7.706, 22.671], [3.465, 3.746, 22.288], [7.971, 3.523, 14.667], [5.216, 1.083, 21.185], [1.908, 9.114, 18.599], [5.257, 3.315, 15.543], [6.898, 1.503, 17.101], [3.463, 2.494, 20.702], [8.805, 10.178, 16.67], [5.262, 1.313, 19.083], [1.718, 4.893, 22.722], [3.465, 10.468, 20.9], [8.715, 6.339, 21.203], [1.714, 2.453, 22.656], [6.909, 9.399, 17.057], [1.631, 5.237, 17.552], [8.715, 10.15, 22.719], [10.466, 5.223, 20.91], [7.01, 7.981, 18.529], [10.464, 9.003, 22.298], [1.682, 0.156, 17.181], [3.483, 9.764, 13.787], [5.215, 2.452, 22.657], [10.457, 2.498, 20.704], [8.793, 5.31, 17.463], [5.215, 4.892, 22.721], [0.095, 8.057, 18.512], [10.456, 7.75, 20.716], [8.712, 7.707, 22.677], [5.604, 0.489, 15.133], [6.963, 2.496, 20.703], [7.0, 4.342, 17.194], [8.714, 1.086, 21.188], [6.979, 2.779, 18.648], [5.217, 6.335, 21.199], [6.966, 3.745, 22.291], [8.831, 9.06, 18.554], [5.225, 9.121, 18.882], [0.173, 9.297, 16.828], [3.595, 7.912, 18.526], [3.465, 9.001, 22.294], [6.967, 5.221, 20.907], [1.716, 10.148, 22.716], [10.342, 2.588, 18.621], [5.214, 10.148, 22.717], [1.712, 7.707, 22.669], [8.717, 4.894, 22.723], [4.99, 4.928, 16.999], [3.384, 2.638, 18.596], [6.965, 9.001, 22.297], [3.159, 3.958, 16.983], [1.715, 6.336, 21.199], [6.966, 10.468, 20.903], [3.462, 7.746, 20.714], [8.597, 6.558, 19.048], [10.405, 1.296, 16.994], [6.18, 8.026, 14.696], [10.425, 3.993, 16.954], [3.51, 1.148, 17.236], [3.873, 7.529, 14.935], [10.313, 2.611, 14.873], [1.393, 0.695, 12.68], [8.654, 4.662, 11.964], [5.756, 9.626, 13.117], [3.334, 6.47, 17.059], [6.696, 2.159, 14.932], [3.825, 9.038, 16.696], [4.847, 5.866, 15.118]]}, "structure_after_r2SCAN": {"cell_angstrom": [10.5, 10.5, 28.0], "elements": "O Si Si Si O O O Si O O O Si Si O Si O Si Si Si O Si O O Si O O O Si Si O O O O O Si O O Si O O Si O O O O Si O O Si O O O O Si O Si O O O Si Si O O Si O O O O O O O O O O O O O O O Hf O O O Hf O O O Hf O O Hf O Hf O O O O Hf O O O Hf O O Hf O O Hf Hf Hf O O O Hf O Hf O O O O O Hf Hf Hf Hf O O O Hf Hf O O Hf O O O Hf Hf Hf O Hf O O O O O O O U Nd O O Nd O U O O", "tags": "0011110000011011100100011010011000111010011111001101010011111000110111101221211111121212122121112112222112212112212122121212211112221222112122211111111111111", "positions_angstrom": [[3.377, 3.662, 5.954], [4.443, 4.417, 6.938], [7.074, 6.486, 9.137], [3.628, 2.424, 11.58], [8.581, 6.27, 13.877], [10.608, 6.302, 12.06], [4.053, 10.207, 8.403], [3.452, 9.07, 7.4], [10.32, 10.194, 5.768], [0.429, 7.787, 7.051], [9.6, 4.135, 7.265], [3.723, 7.531, 11.242], [4.539, 10.416, 9.914], [0.727, 4.237, 5.31], [7.936, 7.297, 14.975], [3.684, 1.049, 10.686], [0.582, 7.63, 11.326], [1.226, 7.245, 8.399], [0.24, 4.218, 8.384], [2.405, 7.304, 14.482], [5.361, 7.169, 6.882], [0.87, 9.965, 8.222], [9.397, 2.346, 5.277], [8.743, 9.0, 10.503], [0.745, 1.192, 10.074], [4.699, 8.564, 6.496], [6.484, 1.273, 12.507], [9.644, 3.925, 5.678], [10.428, 0.563, 8.898], [2.168, 7.895, 11.54], [7.669, 9.9, 11.369], [4.219, 6.012, 6.815], [7.773, 5.666, 7.91], [6.551, 6.678, 5.89], [1.015, 1.772, 11.529], [4.574, 3.622, 11.044], [10.073, 3.739, 9.779], [0.819, 9.331, 6.722], [8.877, 8.589, 15.053], [2.749, 7.837, 8.238], [1.814, 3.294, 6.157], [8.011, 7.584, 9.962], [10.623, 4.465, 13.92], [3.699, 1.931, 13.132], [7.834, 6.519, 16.443], [9.665, 5.381, 13.052], [6.019, 4.172, 6.545], [0.948, 5.666, 8.495], [7.104, 0.966, 11.066], [6.029, 0.567, 9.904], [9.992, 1.498, 7.644], [9.161, 10.128, 9.396], [1.41, 1.772, 5.746], [4.653, 4.79, 9.897], [2.364, 9.515, 6.272], [7.235, 5.285, 6.4], [4.566, 7.278, 12.582], [2.098, 2.957, 11.377], [0.456, 7.724, 9.71], [9.166, 3.274, 11.054], [2.816, 0.6, 13.652], [4.112, 3.984, 8.463], [5.928, 7.349, 8.41], [10.37, 1.303, 6.063], [6.224, 5.317, 9.923], [10.101, 2.354, 12.064], [1.483, 3.366, 7.755], [9.915, 8.749, 11.61], [4.469, 8.945, 10.668], [8.05, 2.189, 10.546], [3.8, 6.153, 10.3], [8.346, 4.826, 5.284], [9.035, 3.473, 18.682], [3.721, 4.742, 20.703], [10.72, 9.991, 20.7], [8.953, 0.939, 18.877], [7.22, 7.269, 20.513], [5.323, 3.333, 18.576], [2.057, 0.767, 15.062], [5.54, -0.337, 17.188], [5.576, 6.109, 18.47], [1.856, 3.384, 18.785], [2.037, 6.158, 18.89], [10.721, 3.268, 22.089], [1.833, 0.85, 18.76], [8.969, 1.974, 22.46], [0.267, 6.127, 17.003], [1.971, 0.605, 20.983], [8.716, 0.741, 14.793], [5.47, 7.227, 22.468], [3.721, 3.267, 22.086], [8.352, 3.3, 14.797], [5.472, 0.604, 20.983], [2.192, 8.692, 18.339], [5.539, 2.984, 15.413], [7.233, 1.113, 16.934], [3.719, 2.015, 20.499], [9.036, 9.867, 16.591], [5.535, 0.88, 18.872], [1.974, 4.414, 22.52], [3.721, 9.989, 20.697], [8.971, 5.86, 21.0], [1.97, 1.974, 22.453], [7.179, 9.025, 16.934], [1.864, 4.793, 17.385], [8.971, 9.671, 22.517], [10.722, 4.744, 20.707], [7.282, 7.569, 18.352], [10.72, 8.524, 22.095], [1.872, -0.197, 16.97], [3.669, 9.776, 13.475], [5.471, 1.973, 22.455], [10.713, 2.019, 20.502], [9.034, 4.901, 17.216], [5.471, 4.413, 22.518], [0.36, 7.637, 18.32], [10.712, 7.271, 20.514], [8.968, 7.228, 22.475], [5.852, 0.186, 15.039], [7.219, 2.017, 20.5], [7.213, 3.988, 17.116], [8.97, 0.607, 20.985], [7.238, 2.379, 18.491], [5.473, 5.856, 20.996], [7.222, 3.266, 22.088], [9.086, 8.626, 18.393], [5.46, 8.674, 18.703], [0.388, 8.94, 16.692], [3.841, 7.499, 18.332], [3.721, 8.522, 22.092], [7.223, 4.742, 20.705], [1.972, 9.669, 22.514], [10.59, 2.175, 18.434], [5.47, 9.669, 22.514], [1.968, 7.228, 22.467], [8.973, 4.415, 22.521], [5.25, 4.556, 16.938], [3.638, 2.193, 18.413], [7.221, 8.522, 22.094], [3.434, 3.561, 16.848], [1.971, 5.857, 20.997], [7.222, 9.989, 20.7], [3.718, 7.267, 20.511], [8.844, 6.104, 18.835], [10.598, 0.94, 16.778], [6.426, 7.778, 14.515], [10.713, 3.598, 16.749], [3.746, 0.689, 17.072], [4.144, 7.062, 14.832], [10.516, 2.313, 14.703], [1.469, 0.711, 12.642], [8.725, 4.527, 11.938], [5.853, 9.444, 13.082], [3.513, 6.074, 16.788], [7.01, 1.892, 14.851], [4.211, 8.573, 16.46], [5.322, 5.581, 15.069]]}, "notes_on_the_results": {"known_limit": "Where our DFT code holds a lanthanide's 4f shell in the core, it uses pslibrary's PAW files with an added f projector. That projector was set by agreement with VASP, so a repeat in VASP isn't wholly independent. "}, "run_times": ["melt and quench of 2 cells with the learned potential PET-MAD, 64 runs (157 atoms): 1,991 to 5,179 s each on 4 vCPUs (AMD EPYC, Intel Xeon).", "r²SCAN relaxation in our DFT code, 126 runs (157 atoms): 367 to 2,082 s each on 16 vCPUs (AMD EPYC, Intel Xeon).", "HSE06 single point in our DFT code, 4 runs (157 atoms): 545 to 947 s each on 16 vCPUs (AMD EPYC)."]}